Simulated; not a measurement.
{"formula": "Ti2O", "space_group": "P-3m1", "property": "a calculation that gave no result", "of": {"calculation": "a search for hops in a learned potential", "settings": {"ion": "O", "by": "interstitial"}}, "method": {"name": "a search for hops in a learned potential, for the crystal as relaxed in r²SCAN", "program": "UPET 0.3.1, and the DFT code"}, "notes": ["The remaining notes are on the crystal's structure and ground state.", "A real form can lie above another if it is made at high pressure or temperature. DFT can also misrank two forms, as r²SCAN puts rutile above anatase, and hcp Co above bcc."], "caution": "The crystal's structure or ground state is in some doubt; see the notes after the results.", "structure": {"cell": {"a": 2.952, "c": 4.813}, "sites": [["Ti", "2d", "1/3", "2/3", 0.2688], ["O", "1a", 0, 0, 0]], "relaxed_in": "r²SCAN", "starting_structure": "a calculated one from the Materials Project"}, "ground_state": {"method": "r²SCAN", "program": "dft", "energy_above_hull_meV_per_atom": 6, "magnetic_order": "none"}, "notes_on_the_results": {"notes": ["No barrier is given for interstitial O in all three directions, since the search in the learned potential failed to reach the saddle of a hop that may decide the barrier, and a second search, in PET-OMat, gave no sound path either. So DFT had no sound path to calculate. The search ran in the learned potential PET-MAD, in a supercell of 54 atoms that repeats every 8.9 Å, with the crystal's lattice held. The interstitial and its saddles were then relaxed again in a cell of 324 atoms (15.3 Å), whose energies are given. The interstitial is at (0.00, 0.00, 0.50), with 6 Ti at 2.05 Å and 2 O at 2.50 Å. Energies are counted from the interstitial's lowest form. The lowest hop is one of 2.95 Å along a, with its saddle at 2.13 eV. Of 3 candidate hops, 1 was followed to a saddle. Halfway along, and roughly relaxed by the potential in the smaller cell, one hop whose saddle wasn't reached lies at 3.35 eV. The search broke down there, so that is no result. Its band had its highest image at 4.08 eV when given up, which is no result either. The search was then repeated with PET-OMat as the potential. Halfway along, and roughly relaxed by the potential in the smaller cell, one hop whose saddle wasn't reached lies at 0.25 eV. The search broke down there, so that is no result. Its band had its highest image at 36.28 eV when given up, which is no result either. Every barrier, place, length and energy here, but the perfect crystal's, comes from structures that the learned potential relaxed and DFT didn't. Fixed settings of the search for hops, unless a run says otherwise: BFGS relaxes the defect's forms to 0.015 eV/Å or for 150 steps, whichever comes first. A band starts with 5 to 9 images between its ends, and has springs of 1 eV/Å² and the improved tangent. FIRE moves it to 0.3 eV/Å or for 25 steps, and then, with its top image climbing and looser limits for the others, to 0.04 eV/Å or for 80 steps. A band that passes a resting place is split there. A top image that hasn't settled is then moved on its own, by BFGS. A hop is given up if its ends relax to other places, if over 0.12 eV/Å is left on its top image, or if an atom jumps over 2.2 Å between images. In a larger cell BFGS relaxes each form and saddle to 0.01 eV/Å or for 110 steps, with a saddle kept from moving along its band. Any band still running 120 minutes into the search is stopped, and so is any relaxation at 180 minutes. In the supercell the potential has 2.17 eV for the saddle that limits its own easiest path, and on the same structures, with no atom moved, a second potential, PET-OMat, has 2.07 eV.", "The remaining notes are on the crystal's structure and ground state.", "The crystal lies 6 meV per atom above another structure of this formula, one built by analogy with a form of Ti₆O₂N, in space group Pnnm."]}, "run_times": {"this_calculation": ["The learned potential PET-MAD, relaxations and nudged elastic bands for an interstitial's hops (55 atoms, at least 1 path, minima and saddles relaxed again with 325 atoms): 44 min on 16 vCPUs (AMD EPYC).", "The learned potential PET-OMat, relaxations and nudged elastic bands for an interstitial's hops (55 atoms, at least 1 path, minima and saddles relaxed again with 325 atoms): 38 min on 16 vCPUs (Intel Xeon).", "Together these used 22 vCPU-hours."]}}